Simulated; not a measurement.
{"formula": "Cs3LaEr2Se6", "space_group": "C2/m", "property": "band gap", "method": {"name": "HSE06, without phonons or spin–orbit coupling", "program": "our DFT code", "known_error": "In our tests on six semiconductors with 4f electrons in the core, HSE06's gap was narrower than the measured one, mostly an edge of absorption, by 0.35 eV on average and by up to 0.6."}, "notes": ["HSE06's band edges were sought on its k-mesh, at points where the ground state's bands lie at or near their edges, and where its own levels pointed to a narrower gap. So a place that symmetry doesn't fix is usually taken from those bands, and is only rough.", "Real 4f levels can lie within the gap, and absorb light below it.", "Coordinates of k are in the reciprocal axes of the conventional cell.", "The remaining notes are on the crystal's structure and ground state.", "Er is calculated as trivalent, with its 4f electrons held in the core, so their moment and levels are left out. Its PAW file is pslibrary's, regenerated with an added f projector that was set by agreement with VASP."], "structure": {"cell": {"a": 7.384, "b": 12.785, "c": 8.669, "beta": 106.51}, "sites": [["Cs", "2a", 0, 0, 0], ["Cs", "4g", 0, 0.3368, 0], ["La", "2d", 0, 0.5, 0.5], ["Er", "4h", 0, 0.167, 0.5], ["Se", "4i", 0.2141, 0, 0.6865], ["Se", "8j", 0.2369, 0.3259, 0.6881]], "relaxed_in": "r²SCAN+rVV10", "starting_structure": "a calculated one from the Alexandria database"}, "values": {"band_gap_eV": 2.7, "gap_type": "indirect", "valence_top_at": "Γ", "conduction_bottom_at": "zone-boundary point k = (0, 1, 0)", "least_direct_gap_eV": 3.07, "least_direct_gap_at": "near k = (0.5, 0.39, −0.5)"}, "ground_state": {"method": "r²SCAN+rVV10", "program": "our DFT code", "energy_above_hull_meV_per_atom": 8, "band_gap_eV": 2.24, "magnetic_order_without_4f_moments": "none"}, "run_times": {"this_property": ["Our DFT code, HSE06 single point with band energies (12 atoms, 3×3×3 k-mesh, bands at 7 k-points): 4.9 min on 16 vCPUs (Intel Xeon)."]}}